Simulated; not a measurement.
{"formula": "Zr3Ni2IrAl3", "space_group": "P-62m", "property": "optical response and colour of a metal", "method": {"name": "r²SCAN", "program": "dft", "known_error": "In our tests on 21 metals, its reflectance near 633 nm missed the measured one by 4 percentage points in the median, but by 19 to 28 in copper, TiN and AuAl₂, and in an earlier test by 38 in VN."}, "notes": ["The spectrum is that of independent particles, without local fields or spin–orbit coupling. The free electrons' damping isn't calculated, but taken as 0.1 eV. The transitions between bands are smeared by 0.1 eV, and their lifetimes, which would smooth peaks and dips, are left out.", "A reflectance is a flat surface's at normal incidence, and the colour is that of its mirror reflection in daylight. They and ε are means over polarisations. The film is free-standing and has that mean ε, and the sunlight is AM1.5G. The sphere is far smaller than the wavelength, and a value for a range is a mean over photon energy.", "The lowest plasmon is taken as the first energy at which ε₁ rises through zero with an ε₂ under 2, or under 5 if that zero is sharp. The strongest peak of energy loss can lie far higher. Over 8 eV ε₁ often grazes zero, so the plasmon can be many eV wide, and another zero could have counted. Its energy hasn't been tested against measurement."], "values": {"unscreened_plasma_energy_of_free_electrons_eV": 3.43, "least_unscreened_plasma_energy_over_polarisations_eV": 2.25, "polarisation_of_plasmon_and_onset": "along c", "lowest_plasmon_eV": 16.96, "interband_onset_eV": null, "reflectance_percent": {"450 nm": 53, "550 nm": 58, "633 nm": 59, "650 nm": 59}, "permittivity_at_633_nm": {"ε1": 1.4, "ε2": 30}, "interband_ε2": {"0.5 eV": 64, "0.75 eV": 35, "1 eV": 22, "1.25 eV": 20, "1.5 eV": 25, "2 eV": 28, "3 eV": 14, "5 eV": 9.5}, "colour_CIELAB": {"L*": 80, "a*": -2, "b*": 5, "C*": 5}, "sunlight_absorbed_by_an_opaque_piece_percent": 44, "daylight_through_a_10_nm_film_percent": 18, "width_of_hyperbolic_range_eV": 0.0, "absorption_of_a_small_sphere_in_water_um2_per_um3": {"400 to 700 nm": 14, "700 to 1350 nm": 4.6}, "mean_interband_ε2_from_800_to_2500_nm": 31}, "structure": {"cell": {"a": 6.817, "c": 3.686}, "sites": [["Zr", "3f", 0.4138, 0, 0], ["Ni", "2d", "1/3", "2/3", 0.5], ["Ir", "1a", 0, 0, 0], ["Al", "3g", 0.7446, 0, 0.5]], "relaxed_in": "r²SCAN", "starting_structure": "a calculated one from the Open Quantum Materials Database"}, "ground_state": {"method": "r²SCAN", "program": "dft", "energy_above_hull_meV_per_atom": 46, "magnetic_order": "none"}, "notes_on_the_results": {"notes": ["The free electrons' plasma energy is 3.43 eV (2.3 across c and 5.0 along c). The plasmon is given for light polarised along c, where the crystal conducts best. That polarisation's ε₁ first rises through zero at 1.21 eV, but with an ε₂ of 17 that is too damped to count as a plasmon. The lowest zero that is sharp, or has little loss, is the plasmon at 16.96 eV.", "Up to 8 eV, the mean ε₂ of the transitions between bands has local peaks of 66 at 0.5 eV and 33 at 1.9 eV. For light polarised along c, the ε₂ of the transitions between bands is already over 1 at 0.3 eV, the lowest energy that is looked at, so no onset is given. A clear window, in which it stays under 1 just above the plasmon, is looked for only where the plasmon lies under 5 eV.", "At 633 nm, by axis, ε is 2.4 + 34i across c and −0.39 + 22i along c. Depending on the polarisation, it reflects 61% across c and 55% along c, a contrast of 5 points by the unrounded values.", "The absorption of a small sphere of it in water has no strong, clear peak between 0.5 and 5 eV, but rises to 52 μm² per μm³ by 5 eV. The sphere's plasmon needs ε₁ near −3.5 and a small ε₂.", "From 2.43 eV to 3.30 eV, ε₁ is negative for one polarisation and positive for another, and that is the widest of several such stretches. But to count as hyperbolic it has to be larger in size than ε₂ in both, and no such range is 0.05 eV wide. Within that stretch it comes nearest at 2.60 eV, where ε is −6.0 + 18i across c and 3.8 + 15i along c."]}, "run_times": {"this_property": ["r²SCAN single point with independent-particle optics (9 atoms, 588 k-points, 126 bands, k·p interpolation between the k-points): 95 s on 4 vCPUs (AMD EPYC)."]}}